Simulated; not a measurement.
{"formula": "Rh2Ge3Se3", "space_group": "R-3", "property": "point defect", "of": {"defect": "N on Se's site", "site": ["Se", "18f", 0.0509, 0.597, 0.5966]}, "method": {"name": "r²SCAN supercell at one k-point, searched from several starting structures in PBEsol, corrected for its size, and set against HSE06's band edges", "program": "VASP 6.6.1, with our DFT code for the band edges and the permittivity, and pydefect 0.10.1 for the correction", "known_error": "Twenty-four acceptors' levels were 0.26 eV from measured ones on average, and mostly too deep; formation energies were 0.5 eV off for Schottky and Frenkel pairs, nearly all in halides, and a like calculation of neutral oxygen vacancies was 0.8 eV off."}, "notes": ["This method can miss carriers that trap themselves on low-spin Co in its oxides, so it may miss one on Rh here, and a shallow level may in truth be deep.", "N₂ is taken as no richer than at 1000 K and 1 bar, and all else is at 0 K.", "Only the nearest neighbours are listed, so longer bonds may be left out."], "caution": "Some of these results are doubtful; see the notes after them.", "structure": {"cell": {"a": 12.125, "c": 14.93}, "sites": [["Rh", "6c", 0, 0, 0.2469], ["Rh", "18f", 0.0011, 0.4973, 0.2491], ["Ge", "18f", 0.0106, 0.174, 0.8391], ["Ge", "18f", 0.0587, 0.6036, 0.106], ["Se", "18f", 0.0242, 0.1866, 0.3338], ["Se", "18f", 0.0509, 0.597, 0.5966]], "relaxed_in": "r²SCAN", "starting_structure": "a calculated one from the Materials Project"}, "values": {"host_band_gap_eV": 0.97, "stable_charges": [0, -1], "transition_levels": [{"charges": "0/-1", "above_valence_band_eV": 0.01, "below_conduction_band_eV": 0.96, "kind": "shallow acceptor"}], "formation_energy_with_fermi_level_at_valence_band_top_eV": {"0": 3.43, "-1": 3.43}, "formation_energy_with_fermi_level_in_mid_gap_eV": 2.95, "growth_for_these_energies": {"favours_the_defect": "most", "chemical_potentials_from_elements_at_0_K_eV": {"N": -1.03, "Se": -0.73}, "in_equilibrium_with": ["elemental Ge", "N₂ gas at 1000 K and 1 bar", "solid RhGe from the Materials Project"]}}, "ground_state": {"method": "r²SCAN", "program": "our DFT code", "energy_above_hull_meV_per_atom": 0, "magnetic_order": "none"}, "notes_on_the_results": {"notes": ["Charges from +1 to −1 were calculated, in a supercell of 64 atoms whose images lie 12.1 Å apart. There, at one mean-value k-point, away from Γ, VASP relaxed eleven defect structures with PBEsol, and then, with r²SCAN, the best at each charge that the defect held. A relaxation stops, often at its first step in the second functional, once it is predicted to gain under 4 meV more in the first or 8 meV in the second, and that gain is counted. One that runs out of steps may have up to 50 meV left. The size correction (after Kumagai and Oba) uses a static permittivity of 22. Of two sites it is on the one that is lowest at a charge of −1, by 0.03 eV in PBEsol. Its other charges were started only there, and on another site its levels may differ.", "Aligned by the mean electrostatic potential, HSE06's valence-band top lies 0.12 eV below r²SCAN's, and its conduction-band bottom 0.21 eV above r²SCAN's, whose gap is 0.65 eV with the supercell's settings. Unless it is said below, a deep level stays put while those edges move, so its depth changes by that edge's shift.", "The level (0/−1) is shallow: no deeper state of its hole was found by a search that began in PBEsol, and a hydrogen-like model with a calculated band mass of 0.22 free-electron masses binds it by under 0.01 eV.", "At a charge of −1, it has 2 Ge at 2.00 to 2.08 Å and 2 Rh at 2.51 to 2.54 Å, where Se had 2 Rh at 2.52 Å and 2 Ge at 2.52 to 2.69 Å.", "With the Fermi level at the valence-band top, the formation energy is 5.67 eV at a charge of +1. By these runs that charge is never stable, and in a larger cell the defect may not keep it.", "The remaining notes are on the crystal's structure and ground state.", "At its size, the gap in r²SCAN is typically 20 to 40% too narrow, by our tests, and can be under half the real one."]}, "run_times": {"this_property": ["Our DFT code, r²SCAN single point (32 atoms, 3×3×3 k-mesh): 26 s on 4 vCPUs (AMD EPYC).", "Our DFT code, HSE06 single point with band energies (32 atoms, 32 k-points, bands at 1 k-point): 5.1 min on 32 vCPUs (AMD EPYC).", "Our DFT code, HSE06 single point (32 atoms, 32 k-points): 3.8 min on 32 vCPUs (AMD EPYC).", "Our DFT code, r²SCAN single point with band energies (32 atoms, 32 k-points, bands at 4 k-points): 14 s on 16 vCPUs (AMD EPYC).", "Our DFT code, r²SCAN DFPT Γ-point phonons, permittivity and Born charges with their ground state (32 atoms, 54 k-points, further k-points of its own for the field's response): 10 min on 16 vCPUs (AMD EPYC).", "pydefect, finite-size charge corrections, 10 runs: 2 to 3 s each on 4 vCPUs (AMD EPYC), summing to 23 s.", "Its runs, timed or not, include those on the perfect crystal, and any on an element, but not those behind its hull of competing phases."]}}